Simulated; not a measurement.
{"formula": "MgRh2Al3", "space_group": "Cmcm", "property": "plasma frequency and Fermi velocity", "method": {"name": "r²SCAN", "program": "The DFT code and BoltzTraP2 26.3.1", "known_error": "In our tests on 28 metals, its plasma frequencies missed the measured ones by 13% in the median and were mostly too high, most of all in the magnets Fe and FeSn, at 1.7 and 2.6 times the measured."}, "notes": ["BoltzTraP2 interpolated the bands from 1136 irreducible k-points. The sums over the Fermi surface are at 300 K, without spin–orbit coupling. The plasma frequency is Drude's, unscreened. All electrons are taken to have one mean free path λ, which isn't calculated. Correlations that make electrons heavier are left out."], "values": {"plasma_frequency_eV": 6.0, "rms_fermi_velocity_1e5_m_per_s": 9.66, "resistivity_times_mean_free_path_1e-16_ohm_m2": 13.8, "lowest_plasma_frequency_eV": 5.13, "highest_plasma_frequency_eV": 6.65, "resistivity_times_mean_free_path_along_best_axis_1e-16_ohm_m2": 11.9, "resistivity_times_mean_free_path_along_worst_axis_1e-16_ohm_m2": 17.5}, "structure": {"cell": {"a": 8.856, "b": 8.367, "c": 5.625}, "sites": [["Mg", "4c", 0, 0.003, 0.25], ["Rh", "8e", 0.2659, 0, 0], ["Al", "4c", 0, 0.4992, 0.25], ["Al", "8g", 0.2484, 0.7503, 0.25]], "relaxed_in": "r²SCAN", "starting_structure": "a calculated one from the Alexandria database"}, "ground_state": {"method": "r²SCAN", "program": "dft", "energy_above_hull_meV_per_atom": 109, "magnetic_order": "none"}, "notes_on_the_results": {"notes": ["The plasma frequency is 6.65 eV along b, 6.10 along a and 5.13 along c, with a root mean square of 6.00. On their own k-mesh, these sums have 0.26 states per eV and atom at the Fermi level.", "The resistivity times λ is 11.9 × 10⁻¹⁶ Ω m² along b, 13.0 along a and 17.5 along c, with a harmonic mean of 13.8."]}, "run_times": {"this_property": ["r²SCAN single point with band energies, 7 runs (12 atoms, 240 k-points): from 5 s (bands at 75 k-points) to 31 s (bands at 320 k-points) on 16 vCPUs, summing to 1.9 min.", "BoltzTraP2, band interpolation and Boltzmann transport, 4 runs (12 atoms): from 5 s (5 bands, 75 irreducible k-points) to 12 s (6 bands, 1,136 irreducible k-points) on 4 vCPUs (AMD EPYC), summing to 32 s.", "Together these used 33 vCPU-minutes."]}}